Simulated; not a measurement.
{"formula": "SnS2", "space_group": "P-3m1", "property": "how the gap and the moments change with volume and pressure", "method": {"name": "a calculation under pressure, starting from the crystal as relaxed in r²SCAN+rVV10", "program": "our DFT code", "run_in": "r²SCAN+rVV10", "as_run": ["Our DFT code calculated the response to pressure, in r²SCAN+rVV10."], "in_general": "The crystal is held at 2% less and more volume, or 1% if its gap is narrow, with its shape and atoms relaxed, in the ground state's own method and magnetic order. The gap is that method's own, and not a hybrid's. No slope counts where the two sides differ widely, as when another band edge or spin state takes over. Our DFT code or VASP gives each cell's forces, stress, moments and levels. Our DFT code relaxes the atoms, and our own scripts do so for VASP, whose stress they correct for its cutoff. They also choose the cells and take differences."}, "notes": ["These calculations were built for searches that have targets. A number that is said to meet or count for no target, or not to be judged, is one that we don't rely on."], "values": {"gap's_slope_with_the_logarithm_of_the_volume_in_eV": null, "gap's_slope_with_pressure_in_meV_per_GPa": null, "least_direct_gap's_slope_with_the_logarithm_of_the_volume_in_eV": -0.82, "growth_of_the_moments_for_1%_more_volume_in_%": null, "bulk_modulus_under_hydrostatic_pressure_in_GPa": 25}, "structure": {"cell": {"a": 3.661, "c": 5.965}, "sites": [["Sn", "1a", 0, 0, 0], ["S", "2d", "1/3", "2/3", 0.2455]], "relaxed_in": "r²SCAN+rVV10", "starting_structure": "a measured one from the Crystallography Open Database"}, "notes_on_the_results": {"notes": ["Our DFT code calculated the response to pressure, in r²SCAN+rVV10.", "Under pressure: with 2% less and more volume (steps of 0.02 in ln V), and the shape and atoms relaxed, the pressure changes by +0.56 and −0.44 GPa, which is a bulk modulus of 25.0 GPa. Each 1% of volume changes a by 0.09% and c by 0.82%.", "The r²SCAN+rVV10 gap changes by −78 meV when squeezed and by +63 meV when stretched. Those make no single slope, as the top of the valence bands moves to another k-point when squeezed. The squeezed side alone gives a dE/d ln V of 3.89 eV and the stretched side 3.13, and neither counts for a target.", "The least direct gap changes by +19 meV when squeezed and by −14 meV when stretched, so its dE/d ln V is −0.82 eV and its dE/dP is 33.0 meV per GPa."]}, "run_times": {"this_calculation": ["Our DFT code, r²SCAN+rVV10 relaxation in a fixed cell, 5 runs (3 atoms, 700 k-points): from 4 s (1 step) to 48 s (4 steps) on 4 vCPUs (Intel Xeon), summing to 74 s.", "Our DFT code, r²SCAN+rVV10 single point with band energies, 3 runs (3 atoms): from 2 s (196 k-points, bands at 67 k-points) to 2 s (144 k-points, bands at 43 k-points) on 4 vCPUs (Intel Xeon), summing to 6 s.", "Together these used 5.3 vCPU-minutes."]}}